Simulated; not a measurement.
{"formula": "NaGaO2", "space_group": "Pna2_1", "property": "point defect", "of": {"defect": "Ga vacancy"}, "method": {"name": "r²SCAN supercell at one k-point, searched from several starting structures in PBEsol, corrected for its size, and set against HSE06's band edges", "program": "VASP 6.6.1, with our DFT code for the band edges and the permittivity, and pydefect 0.10.1 for the correction"}, "notes": ["Charges from +3 to −3 were calculated, in a supercell of 64 atoms whose images lie 10.5 Å apart. There, at one mean-value k-point, away from Γ, VASP relaxed 59 defect structures with PBEsol, and then, with r²SCAN, the best at each charge that the defect held. A relaxation stops, often at its first step in the second functional, once it is predicted to gain under 4 meV more in the first or 8 meV in the second, and that gain is counted. One that runs out of steps may have up to 50 meV left. The size correction (after Kumagai and Oba) uses a static permittivity of 5.3 to 6.8 by axis.", "O₂ is taken as no richer than at 1000 K and 1 bar, and all else is at 0 K.", "The remaining notes are on the crystal's structure and ground state.", "The gap in r²SCAN is typically 20 to 30% too narrow, by our tests."], "caution": "Some of these results are doubtful; see the notes after them.", "structure": {"cell": {"a": 5.516, "b": 7.189, "c": 5.284}, "sites": [["Na", "4a", 0.0673, 0.1225, 0], ["Ga", "4a", 0.0639, 0.6262, 0.0159], ["O", "4a", 0.0398, 0.5888, 0.3617], ["O", "4a", 0.1124, 0.1632, 0.4353]], "relaxed_in": "r²SCAN", "starting_structure": "a measured one from the Crystallography Open Database"}, "values": {"host_band_gap_eV": 4.66, "stable_charges": [3, 2, 1, 0, -2, -3], "further_charges_may_be_stable": true, "transition_levels": [{"charges": "+3/+2", "above_valence_band_eV": 0.06, "below_conduction_band_eV": 4.6}, {"charges": "+2/+1", "above_valence_band_eV": 0.42, "below_conduction_band_eV": 4.23}, {"charges": "+1/0", "above_valence_band_eV": 2.1, "below_conduction_band_eV": 2.56}, {"charges": "0/-2", "above_valence_band_eV": 3.09, "below_conduction_band_eV": 1.57}, {"charges": "-2/-3", "above_valence_band_eV": 4.0, "below_conduction_band_eV": 0.66}], "formation_energy_with_fermi_level_at_valence_band_top_eV": {"+3": 2.45, "+2": 2.5, "+1": 2.92, "0": 5.02, "-1": 8.17, "-2": 11.2, "-3": 15.19}, "formation_energy_with_fermi_level_in_mid_gap_eV": 5.02, "growth_for_these_energies": {"favours_the_defect": "most", "chemical_potentials_from_elements_at_0_K_eV": {"Ga": -4.34}, "in_equilibrium_with": ["O₂ gas at 1000 K and 1 bar", "solid Na₈Ga₂O₇ from the Materials Project"]}, "opposite_growth": {"chemical_potentials_from_elements_at_0_K_eV": {"Ga": 0.0}, "in_equilibrium_with": ["elemental Ga"], "adds_to_formation_energy_eV": 4.34}, "unpaired_electrons": {"+3": 0, "+2": 1, "+1": 0, "0": 1, "-2": 1, "-3": 0}}, "ground_state": {"method": "r²SCAN", "program": "our DFT code", "energy_above_hull_meV_per_atom": 0, "magnetic_order": "none"}, "notes_on_the_results": {"notes": ["Aligned by the mean electrostatic potential, HSE06's valence-band top lies 0.76 eV below r²SCAN's, and its conduction-band bottom 0.34 eV above r²SCAN's, whose gap is 3.56 eV with the supercell's settings. Unless it is said below, a deep level stays put while those edges move, so its depth changes by that edge's shift.", "The level (0/−2) takes more than one electron at once, but there the charge −1 lies 0.06 eV higher, so near that a negative U isn't shown.", "At a charge of −3, its 4 nearest O (at first 1.85 Å away) move by 0.1 to 0.9 Å outwards. At a charge of −2, with one unpaired electron and 59% of the atoms' spin on one O, its 4 nearest O (at first 1.85 Å away) move by up to 0.9 Å outwards. At a charge of 0, with one unpaired electron and 58% of the atoms' spin on one O, one O atom nearby moves 2.3 Å, into the empty site, and then has 1 O at 1.37 Å, while one other O atom moves 1.2 Å away from the site. At a charge of +1, one O atom nearby moves 2.4 Å, into the empty site, and then has 2 O at 1.42 to 1.50 Å. At a charge of +2, with one unpaired electron and 68% of the atoms' spin on three O, one O atom nearby moves 2.4 Å, into the empty site, and then has 2 O at 1.37 to 1.43 Å.", "At a charge of +1 the defect can capture an electron from the conduction-band bottom, which frees 2.56 eV. Its luminescence isn't settled, since with the atoms held the charge of 0 didn't stay on the defect, so these numbers are only for information. The atoms then move, by 6.5 amu^½ Å in mass-weighted distance, and give 2.66 eV to phonons, which is more than that, so it gives off no light. Of that relaxation, 0.27 eV is the correction for the cell's size, mostly for the ions' polarisation beyond it. The motion and its forces are only those within the cell. By the forces that set off that motion, the phonons' mean energy is 9 meV, and so the Huang–Rhys factor is 293. The two states' parabolas cross 0.00 eV up, which is the classical barrier to capture without light. Any error in HSE06's gap passes into these energies.", "At a charge of −1 or above, the vacancy's holes can bond the anions around it in many ways. So further starting structures brought those anions together, or moved one towards the empty site. The most promising new structures, if any, were also relaxed in r²SCAN, and count where it finds them clearly lower. A still lower one isn't ruled out. That near the valence-band top, and at so high a charge, (+3/+2) may not lie in the gap at all, given the error of the correction for the cell's size.", "With the Fermi level at the conduction-band bottom, Na on Ga's site and a distant vacancy of Na together cost 2.3 eV less, so there this vacancy may turn into such a pair.", "The size correction reaches 3.7 eV, so the energy at a charge of +3, −2 and −3 is less sure. The level (+3/+2) lies inside r²SCAN's own valence band, and would leave the gap if it moved with that edge to HSE06's. The level (+2/+1) lies inside r²SCAN's own valence band, and would leave the gap if it moved with that edge to HSE06's. By this method, the last hole at a charge of +3 and +2 is bound hardly more deeply, if at all, than one that traps itself in the perfect crystal, which gains 0.68 eV with its self-interaction avoided. So it may belong or pass to the host, and those charges may not be stable. Its structure at a charge of +3 isn't described here, and may differ by bonds that are broken or made. Only the nearest neighbours are listed, so longer bonds may be left out. HSE06 often makes so wide a gap too narrow, by a few tenths of an eV or, in the widest, by over 2 eV, so levels may lie further from one edge or both than is given, and one just inside the true gap may be missed. The edges' error also passes into the formation energies of charged states, and of those with a shallow or localised carrier."], "on_the_method": {"known_error": "This sort of defect wasn't checked systematically, but donors' levels deeper than 0.1 eV were 0.4 eV from measured ones on average, and anion vacancies' 0.6 eV; formation energies were 0.5 eV off for Schottky and Frenkel pairs, nearly all in halides, and a like calculation of neutral oxygen vacancies was 0.8 eV off."}}, "run_times": {"this_property": ["Our DFT code, r²SCAN single point (16 atoms, 48 k-points): 7 s on 4 vCPUs (AMD EPYC).", "Our DFT code, HSE06 single point with band energies (16 atoms, 36 k-points, bands at 1 k-point): 28 s on 16 vCPUs (Intel Xeon).", "Our DFT code, r²SCAN single point with band energies (16 atoms, 96 k-points, bands at 4 k-points): 17 s on 4 vCPUs (Intel Xeon 6975P-C).", "Our DFT code, r²SCAN DFPT Γ-point phonons, permittivity and Born charges with their ground state (16 atoms, 48 k-points, further k-points of its own for the field's response): 1.7 min on 4 vCPUs (Intel Xeon 6975P-C).", "pydefect, finite-size charge corrections, 66 runs: 2 to 4 s each on 4 vCPUs, summing to 2.5 min.", "Its runs, timed or not, include those on the perfect crystal, and any on an element, but not those behind its hull of competing phases."]}}